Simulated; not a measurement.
{"formula": "Na3Fe2S4", "space_group": "Pnma", "property": "magnetic ordering temperature, exchange couplings and magnons", "method": {"name": "r²SCAN linear response, with a classical Monte Carlo", "program": "The DFT code and UppASD 6.0.2", "known_error": "On insulators it came within a fifth of the measured ordering temperature for 10 of 16 in our first test, but within a quarter for only 3 of 11 in a second, where it gave 0.5 to 5 times the measured one."}, "notes": ["These values belong to the calculated collinear order, which may well not be the real one, and another order would have others.", "The spins are turned slightly, with all the electrons free to relax, and the energy is mapped on E = −Σ J e·e over pairs of unit vectors, so a positive J favours parallel spins.", "The magnons are from linear spin-wave theory without anisotropy.", "The response is on a k-mesh of 45 points, with 372 empty bands and a smearing of 0.05 eV.", "The Curie–Weiss temperature is much rougher than an ordering temperature, and can have the wrong sign where couplings compete.", "A coupling's neighbours are the number of such pairs that an atom of its first site has, on average.", "With the same couplings, quantum spins S would have mean-field and Curie–Weiss temperatures (S + 1)/S times as large as these classical ones.", "For Cr, Mn, Fe and Ni, r²SCAN's couplings are about 1.1 to 1.7 times too strong (judging by Alaei et al., arXiv:2504.15764). Classical spins order too low, which partly hides that in the temperature.", "An element's sites are numbered as they come in the structure.", "The remaining notes are on the crystal's structure and ground state.", "A real form can lie above another if it is made at high pressure or temperature. DFT can also misrank two forms, as r²SCAN puts rutile above anatase, and hcp Co above bcc.", "r²SCAN can choose the wrong magnetic order, or give one to a crystal that really has none."], "caution": "The crystal's structure or ground state is in some doubt; see the notes after the results.", "values": {"neel_temperature_K": 190, "mean_field_temperature_K": 1050, "curie_weiss_temperature_K": -407, "model_keeps_the_order": true, "magnon_bandwidth_meV": 138, "fastest_magnon_speed_km_per_s": 37, "slowest_magnon_speed_km_per_s": 11, "mean_spins_with_what_they_induce_μB": {"Fe": 4.18}, "chief_couplings": [{"pair": "Fe–Fe", "distance_Å": 2.68, "neighbours": 1, "spins": "parallel", "J_meV": 83.6}, {"pair": "Fe–Fe", "distance_Å": 2.74, "neighbours": 1, "spins": "opposed", "J_meV": -195.6}, {"pair": "Fe–Fe", "distance_Å": 5.35, "neighbours": 2, "spins": "opposed", "J_meV": 7.5}, {"pair": "Fe–Fe", "distance_Å": 8.46, "neighbours": 2, "spins": "opposed", "J_meV": -1.1}, {"pair": "Fe–Fe", "distance_Å": 8.46, "neighbours": 2, "spins": "opposed", "J_meV": 0.0}]}, "structure": {"cell": {"a": 6.623, "b": 10.546, "c": 10.68}, "sites": [["Na", "4c", 0.0793, 0.25, 0.2343], ["Na", "8d", 0.0334, 0.086, 0.853], ["Fe", "8d", 0.0442, 0.1202, 0.5306], ["S", "4c", 0.2985, 0.25, 0.463], ["S", "4c", 0.3677, 0.25, 0.8398], ["S", "8d", 0.1671, 0.555, 0.6306]], "relaxed_in": "r²SCAN", "starting_structure": "a measured one from the Crystallography Open Database"}, "ground_state": {"method": "r²SCAN", "program": "dft", "energy_above_hull_meV_per_atom": 8, "magnetic_order": "antiferromagnetic"}, "notes_on_the_results": {"notes": ["In this calculation it is an insulator. The moment on S3 (0.18 μB) counts as induced, and not as a spin.", "All of one atom's couplings add up to: Fe +271 meV. In such a sum each counts as positive where it favours this order. The model fades them out between 7 and 14 Å, and each sum is of the faded ones, though the chief couplings are given whole. In the model, parallel spins lie 188 meV per spin above this order, with the structure held.", "In the model this order is stable against every small turn, so no spiral, canting or other order lies lower.", "The remaining notes are on the crystal's structure and ground state.", "The crystal lies 8 meV per atom above another structure of this formula, one from our own calculations in space group C2/c.", "Without a U, the gap in r²SCAN of a compound with moments on an open d shell can be several times too narrow."]}, "run_times": {"this_property": ["r²SCAN single point (36 atoms, 24 k-points, spin-polarised, light settings): 16 s on 16 vCPUs (AMD EPYC).", "r²SCAN single point with exchange couplings (36 atoms, 45 k-points, spin-polarised): 21 min on 16 vCPUs (AMD EPYC).", "UppASD, classical Heisenberg Monte Carlo temperature scan with the model's ground state and spin waves (8 spins and 516 couplings per cell, supercells of some thousands of spins): 25 s on 16 vCPUs (AMD EPYC).", "Together these used 5.9 vCPU-hours."]}}